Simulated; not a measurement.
{"subject": "InP with Si on 3.7% of the In sites (7.3×10²⁰ cm⁻³)", "series": ["Dopants on 3.7% of the In sites of InP (7.3×10²⁰ cm⁻³)", "Si on In in InP"], "host": {"name": "InP", "space_group": "F-43m", "conventional_vectors_ang": {"a": [5.886, 0.0, 0.0], "b": [0.0, 5.886, 0.0], "c": [0.0, 0.0, 5.886]}, "about": "Its lattice was relaxed beforehand in our DFT code, with r²SCAN+rVV10.", "conduction_edge_at": "Γ", "valence_edge_at": "Γ"}, "cell": {"about": "One neutral dopant in a periodic cell with the undoped lattice, so the dopants form an ordered array, all of them substitutional, with no pairs, clusters or compensating defects. It doesn't show whether so much can be dissolved, or how much of it would be active in a real sample. In particular, one neutral dopant can't form a negative DX centre by taking another's electron.", "formula": "In26P27Si", "nearest_dopants_apart_ang": 12.5, "vectors_ang": [[0.0, 8.829, 8.829], [8.829, 0.0, 8.829], [8.829, 8.829, 0.0]]}, "structure": {"method": "r²SCAN in VASP 6.6.1 (our patched build), on a k-mesh of 3×3×3, through Γ, with our own optimiser. PBEsol first relaxed 6 starts with no symmetry in a cell of 64 atoms: the dopant on its site, with its neighbours moved out or in, with a bond broken in either of two ways, and shaken. r²SCAN then relaxed the lowest few there, each with the symmetry that it nearly had, and the best once more with no symmetry and a bond stretched. The lowest, and up to three others that might be lower at this concentration, were then relaxed in this cell. A form with less symmetry is taken only if it's lower by about 0.03 eV. In r²SCAN, a dopant whose valence differs from the replaced atom's began with a moment, and unless one is given lost it, or was lower without it. A hybrid's own relaxation, which wasn't run, might trap a carrier that this leaves free.", "site": "In site, beside 4 P", "point_group": "-43m", "keeps_the_site's_symmetry": true, "dopant's_move_ang": 0.0, "bonds_ang": ["P 2.319", "P 2.319", "P 2.319", "P 2.319"], "the_replaced_atom's_bonds_ang": ["P 2.549", "P 2.549", "P 2.549", "P 2.549"], "atoms_near_the_dopant_ang": ["Si 0.000 0.000 0.000", "P 1.339 -1.339 -1.339", "P -1.339 1.339 -1.339", "P -1.339 -1.339 1.339", "P 1.339 1.339 1.339", "In 2.918 2.918 -0.009", "In -2.918 -2.918 -0.009", "In 2.918 -0.009 2.918", "In 0.009 -2.918 2.919", "In -2.918 -0.009 -2.918", "In 0.009 2.918 -2.918", "In -0.009 2.918 2.918", "In -2.918 0.009 2.919", "In -2.918 2.918 0.009", "In -0.009 -2.918 -2.918", "In 2.918 0.009 -2.918", "In 2.918 -2.918 0.009"]}, "lattice_strain": {"method": "r²SCAN in VASP 6.6.1 (our patched build): the doped cell's stress, less the undoped cell's and corrected for the plane waves' cutoff and the forces left on its atoms, over the host's stiffness. This is the strain that would free the cell, to first order, averaged over the dopant's orientations. It includes the free carriers' own effect. The bands below are at the undoped lattice, and the gap's further change is the undoped host's under this strain, in r²SCAN.", "known_error": "Against measured lattices, for 17 dopants in Si, Ge, diamond, GaAs, GaSb and two oxides, the median error in the strain over the dopants' density was 0.25 Å³, or 9%, with every sign right, which passed our check. In those oxides, Nb's in SrTiO₃ was 1% too large, and Sn's in In₂O₃ 37% too small. It has no layered host. ", "mean_linear_strain_percent": -0.22, "linear_strain_over_the_dopants'_density_ang3": -3.03, "gap's_further_change_eV": 0.039}, "bands": {"method": "Each method is a self-consistent run in VASP 6.6.1 (our patched build) on the structure above, with a Gaussian smearing of 0.08 eV and no spin–orbit coupling. Our own script unfolds its orbitals by projecting them on the host's Bloch states. A doped cell's band edge is where most of the weight of the host's edge state has gone, so the dopant's own states may lie in the gap beyond it. Where the dopant splits degenerate states, an edge or valley is the mean of those that fold onto one k-point of the cell. Changes are from the same cell with no dopant, and an edge's own shift is against the mean potential at the cores of the host's atoms beyond the dopant's neighbours. A share on an atom is that of the weight within all the atoms' spheres. Carriers count as free where over half of their orbital (or 35%, if that gives a whole number of them) lies on the host's few states nearest the edge, or nearly all on its nearest dozen, and the edge itself holds some. Two filled orbitals that share one such state evenly count as one. The plane waves reach 330 eV, with the PAW files In_d_GW, P_GW and Si_GW. The undoped host's Fermi surface for that many carriers comes from fine k-meshes of its primitive cell, in the same method, at 0 K, and gives the rigid bands' values. The unfolded band's shift and slope at 4 pairs of k-points then give the values with the dopant, and those with the same carriers in a uniform background in its place. Those points lie away from the array's Bragg planes, on HSE06's surface for the nearest of 0.5, 1, 2 or 3 carriers in the cell. An ordered array also slows an orbital just by mixing in the host's states that it folds nearby, as a random alloy wouldn't. So the slope is divided by that which the same mixture of up to 14 of the nearest would have in the rigid bands. The Fermi level and the edges keep the array's repulsion between those states, except among nearly level ones, whose mean is taken. The optical mass is ne²/ε₀ωp², with ωp unscreened, so a measured plasma edge lies lower by about √ε∞. It has no enhancement by phonons. None of these functionals has the carriers' dynamical screening, which narrows a real doped crystal's gap, and only the hybrid has part of their exchange. The absorption edge is the lowest vertical transition that the carriers don't block, whether or not it's allowed, with no excitons or band tails. The band that holds no carriers is taken to shift as its edge does.", "known_error": "The masses missed our check against measured plasma energies: for 10 pairs of host and dopant, HSE06's median error was 32%, and the meta-GGAs' 19 to 34%. In HSE06, Mo in In₂O₃ got no mass, and counts as a miss. P in Ge was within 1%, Sn in In₂O₃ about 10% too light, C in GaAs 45% too heavy, and Nb in SrTiO₃ 65% too light. Two labs' masses for Al in ZnO themselves differ by a factor of 1.8. The rise of the absorption edge, or of the Fermi level over the valence edge, missed our check: for 10 donors in oxides and GaN, HSE06's was always above the measured one, by a median of 0.24 eV, or 82%, and the meta-GGAs' by 0.23 to 0.29 eV. It had the right order in 39 of the 41 pairs of one lab's samples that differ by over 0.05 eV. The gap's narrowing by carriers missed our check: for Si in β-Ga₂O₃ and Zn in GaAs, HSE06 gave only about 12% of that inferred from measurements, and the meta-GGAs about 5%. In our tests on F in ZnO and Al in Si, a cutoff of 620 eV with finer grids moved the meta-GGAs' change of gap, Fermi level and mass by at most 1%. For Al in 54 atoms of Si, a finer k-mesh moved HSE06's by 3%, 1% and under 1%. The array's shape matters. For 147 dopants in two shapes of cell, scaled to one concentration, r²SCAN's change of gap differed by a median of 0.012 eV (28% of it), and for one in ten by over 0.04 eV, or more than its own size. Between two shapes of cell, for 120 donors and acceptors in r²SCAN, the dopant's effect on the Fermi level differed by a median of 0.006 eV (2% of its depth), and for one in ten by over 0.04 eV (9%). Its effect on the mass differed by under 4% of the mass for nine in ten. ", "HSE06, a screened hybrid": {"k_mesh": "2×2×2, through Γ", "spin": "It was run without spin.", "outcome": "Each dopant gives 1 free electron to the host's conduction band, or 7.3×10²⁰ cm⁻³.", "undoped_gap_eV": 1.401, "gap_change_eV": -0.201, "conduction_edge": {"shift_eV": -0.261, "weight_kept_percent": 80, "on_the_dopant_percent": 5.8, "split_between": [{"shift_eV": -0.261, "weight_percent": 80}, {"shift_eV": 0.492, "weight_percent": 19}]}, "valence_edge": {"shift_eV": -0.06, "weight_kept_percent": 96, "on_the_dopant_percent": 0.3}, "free_electrons": {"undoped_in_a_uniform_background": {"gap_change_eV": -0.043, "fermi_level_above_the_conduction_edge_eV": 1.02, "absorption_edge's_rise_eV": 1.059, "optical_mass_in_electron_masses": 0.269, "unscreened_plasma_energy_eV": 1.93}, "undoped_with_rigid_bands": {"fermi_level_above_the_conduction_edge_eV": 1.006, "absorption_edge's_rise_eV": 1.089, "optical_mass_in_electron_masses": 0.272, "unscreened_plasma_energy_eV": 1.92, "states_at_the_fermi_level_per_eV_cm3": 4.7e+21}}, "notes": ["We couldn't follow the unfolded band at the sampled k-points, where the dopant mixes strongly with it or another band crosses it, so it's given no Fermi level or mass."]}, "r²SCAN, a meta-GGA": {"k_mesh": "6×6×6, through Γ", "spin": "It was run without spin.", "outcome": "Each dopant gives 1 free electron to the host's conduction band, or 7.3×10²⁰ cm⁻³.", "gap_change_eV": -0.143, "conduction_edge": {"shift_eV": -0.201, "weight_kept_percent": 81, "on_the_dopant_percent": 5.3, "split_between": [{"shift_eV": -0.201, "weight_percent": 81}, {"shift_eV": 0.475, "weight_percent": 17}]}, "valence_edge": {"shift_eV": -0.058, "weight_kept_percent": 95, "on_the_dopant_percent": 0.3}, "free_electrons": {"with_the_dopant": {"fermi_level_above_the_conduction_edge_eV": 0.982, "fermi_level_above_the_valence_edge_eV": 1.915, "optical_mass_in_electron_masses": 0.258, "unscreened_plasma_energy_eV": 1.97}, "undoped_in_a_uniform_background": {"gap_change_eV": -0.011, "fermi_level_above_the_conduction_edge_eV": 0.945, "absorption_edge's_rise_eV": 1.008, "optical_mass_in_electron_masses": 0.274, "unscreened_plasma_energy_eV": 1.91}, "undoped_with_rigid_bands": {"fermi_level_above_the_conduction_edge_eV": 0.949, "absorption_edge's_rise_eV": 1.023, "optical_mass_in_electron_masses": 0.275, "unscreened_plasma_energy_eV": 1.91, "states_at_the_fermi_level_per_eV_cm3": 4.5e+21}, "rigid_bands'_change_with_spin_orbit_coupling": {"fermi_level's_depth_eV": -0.002, "optical_mass_percent": 1}}, "band_at_the_fermi_surface": {"slope_over_the_undoped_band's": 1.06, "at_each_pair_of_k_points": [1.26, 1.05, 1.0], "with_only_the_seven_nearest_put_down_to_the_array": 1.02, "with_the_array's_own_slowing": 0.99, "weight_kept_percent": 81, "on_the_dopant_percent": 7.4, "mostly_in_its_shell": "p", "on_the_replaced_atom_when_undoped_percent": 2.3}, "notes": ["At some of the sampled k-points the unfolded band isn't well defined, and the values rest on the others.", "The dopant's effect on the Fermi level's depth is uncertain. Against the uniform background it's +0.04 eV by the sampled k-points, but -0.11 eV by the two cells' own k-meshes, of a depth of 0.98 eV."]}, "TASK, a meta-GGA made for band gaps": {"k_mesh": "6×6×6, through Γ", "spin": "It was run without spin.", "outcome": "Each dopant gives 1 free electron to the host's conduction band, or 7.3×10²⁰ cm⁻³.", "gap_change_eV": -0.196, "conduction_edge": {"shift_eV": -0.256, "weight_kept_percent": 73, "on_the_dopant_percent": 7.5, "split_between": [{"shift_eV": -0.256, "weight_percent": 73}, {"shift_eV": 0.356, "weight_percent": 25}]}, "valence_edge": {"shift_eV": -0.06, "weight_kept_percent": 96, "on_the_dopant_percent": 0.3}, "free_electrons": {"undoped_in_a_uniform_background": {"gap_change_eV": -0.026, "fermi_level_above_the_conduction_edge_eV": 0.76, "absorption_edge's_rise_eV": 0.806, "optical_mass_in_electron_masses": 0.286, "unscreened_plasma_energy_eV": 1.87}, "undoped_with_rigid_bands": {"fermi_level_above_the_conduction_edge_eV": 0.762, "absorption_edge's_rise_eV": 0.834, "optical_mass_in_electron_masses": 0.288, "unscreened_plasma_energy_eV": 1.87, "states_at_the_fermi_level_per_eV_cm3": 4.3e+21}}, "notes": ["We couldn't follow the unfolded band at the sampled k-points, where the dopant mixes strongly with it or another band crosses it, so it's given no Fermi level or mass."]}, "LAK, a meta-GGA made for gaps and bonding": {"k_mesh": "6×6×6, through Γ", "spin": "It was run without spin.", "outcome": "Each dopant gives 1 free electron to the host's conduction band, or 7.3×10²⁰ cm⁻³.", "gap_change_eV": -0.191, "conduction_edge": {"shift_eV": -0.244, "weight_kept_percent": 73, "on_the_dopant_percent": 7.2, "split_between": [{"shift_eV": -0.244, "weight_percent": 73}, {"shift_eV": 0.381, "weight_percent": 25}]}, "valence_edge": {"shift_eV": -0.053, "weight_kept_percent": 96, "on_the_dopant_percent": 0.3}, "free_electrons": {"undoped_in_a_uniform_background": {"gap_change_eV": -0.006, "fermi_level_above_the_conduction_edge_eV": 0.838, "absorption_edge's_rise_eV": 0.904, "optical_mass_in_electron_masses": 0.3, "unscreened_plasma_energy_eV": 1.83}, "undoped_with_rigid_bands": {"fermi_level_above_the_conduction_edge_eV": 0.84, "absorption_edge's_rise_eV": 0.911, "optical_mass_in_electron_masses": 0.3, "unscreened_plasma_energy_eV": 1.83, "states_at_the_fermi_level_per_eV_cm3": 5.9e+21}}, "notes": ["We couldn't follow the unfolded band at the sampled k-points, where the dopant mixes strongly with it or another band crosses it, so it's given no Fermi level or mass."]}}, "run_times": ["PBEsol relaxation of a doped cell in VASP, 6 runs (64 atoms): 303 to 461 s each on 8 vCPUs (AMD EPYC, Intel Xeon).", "r²SCAN relaxation of a doped cell in VASP, 3 runs (64 atoms): 1,016 to 2,789 s each on 32 vCPUs (AMD EPYC).", "r²SCAN relaxation of a doped cell in VASP (54 atoms): 1,093 s on 16 vCPUs (AMD EPYC).", "r²SCAN bands of the doped cell in VASP (54 atoms): 1,223 s on 32 vCPUs (AMD EPYC).", "r²SCAN stress of the doped cell in VASP (54 atoms): 2,136 s on 32 vCPUs (AMD EPYC).", "r²SCAN stress of the undoped cell in VASP (54 atoms): 1,468 s on 32 vCPUs (Intel Xeon).", "r²SCAN bands of the undoped cell in VASP (54 atoms): 1,043 s on 32 vCPUs (Intel Xeon).", "r²SCAN bands of the undoped cell with carriers in a uniform background in VASP (54 atoms): 1,734 s on 32 vCPUs (Intel Xeon).", "TASK bands of the doped cell in VASP (54 atoms): 991 s on 32 vCPUs (AMD EPYC).", "TASK bands of the undoped cell in VASP (54 atoms): 1,273 s on 32 vCPUs (AMD EPYC).", "TASK bands of the undoped cell with carriers in a uniform background in VASP (54 atoms): 776 s on 32 vCPUs (AMD EPYC).", "LAK bands of the doped cell in VASP (54 atoms): 1,178 s on 32 vCPUs (AMD EPYC).", "LAK bands of the undoped cell in VASP (54 atoms): 1,589 s on 32 vCPUs (AMD EPYC).", "LAK bands of the undoped cell with carriers in a uniform background in VASP (54 atoms): 1,309 s on 32 vCPUs (AMD EPYC).", "HSE06 bands of the doped cell in VASP (54 atoms): 13,152 s on 32 vCPUs (Intel Xeon).", "HSE06 bands of the undoped cell in VASP (54 atoms): 6,890 s on 32 vCPUs (AMD EPYC).", "HSE06 bands of the undoped cell with carriers in a uniform background in VASP (54 atoms): 5,776 s on 32 vCPUs (AMD EPYC)."]}